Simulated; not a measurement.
{"material": "amorphous SiO₂/largely crystalline HfO₂ with an oxide layer of 75% Ac and 25% Y", "family": "dipole layers between amorphous silica and largely crystalline hafnia", "design": {"dopant": "Y", "codopant": "Ac", "share": 75}, "added_cations_1e14_per_cm2": {"Ac": 5.44, "Y": 1.81}, "method": "Learned potentials made this structure. NEP89 quenched the two films, and PET-MAD relaxed them, and then, with every mass set to 25 u, melted the middle of the stack at 5000 K, held it at 3200 K for 4.5 ps, cooled it to 1400 K in 9 ps and then to 100 K, and relaxed it. r²SCAN in our DFT code at 500 eV (PAW, Γ point, dipole correction) then relaxed it for up to 12 steps, towards 0.12 eV/Å. Atoms tagged 0 stayed where the potentials put them, and those tagged 2 moved as one body. The undoped stacks' and crystalline oxides' values were calculated beforehand in our DFT code, with the same PAW files. A threshold shift is the vacuum step of a blank, which is the same stack with a layer of HfO₂, less this stack's.", "check_against_measurements": {"summary": "This method missed its check against measured shifts twice. At first, against the stack with no layer, only three of La, Al, Y, Mg and Sc had the right sign, where four were asked. The blank was brought in after that, and Ti, Ta, Sr and three lanthanides were tried, the last with Y standing in for them in the melt. Differences between layers were then 0.32 V off (root mean square), where 0.25 was allowed and predicting no change gives 0.44. Against the blank, ten of the 11 shifts were too negative, and two of the three measured as positive weren't reproduced. The most negative shift was about twice the largest reported for it, and for the four new elements with negative measured shifts, differences were no better than predicting none. So the check supports a large change's direction, and not its size. Most measured doses are unknown, and two values are inferred from abstracts. The other elements, and the gap, thickness and energy, are unchecked.", "properties": {"threshold shift": {"bar": "missed, with differences between layers 0.32 V off, where 0.25 was allowed and predicting no change gives 0.44, and two of three measured positive shifts not reproduced", "least_change_taken_as_resolved": "0.75 V"}}}, "limits": "There is no silicon channel, gate metal or fixed charge, and the layer was put at the interface by hand. The potentials have no explicit long-range electrostatics. PET-MAD's energies favour large dipoles more than r²SCAN's do, so it probably exaggerates differences between layers. The slab's free faces can set its gap. The melt's height is fixed by an assumed volume for each oxide, which the added thickness mostly repeats.", "zero_of_the_shifts": "The blank only adds HfO₂ to HfO₂, which should shift nothing, yet its vacuum step lies 0.26 ± 0.05 V from that of the stack with no layer, for an unknown cause. So the zero of these shifts is unsure by about that much, and those from the blank were mostly more negative than the measured ones.", "cells": 128, "threshold_shift_V": {"mean": -0.555, "standard_error": 0.07}, "added_thickness_angstrom": {"mean": 3.167, "standard_error": 0.022}, "slab_gap_r2SCAN_plus_HSE06_opening_eV": {"mean": 4.753, "standard_error": 0.047}, "energy_per_cation_from_crystalline_oxide_eV": {"mean": -0.505, "standard_error": 0.03}, "single_cells_shifts_V": [1.44, -0.53, 0.92, -0.4, -0.89, -0.96, -0.28, -0.81, -0.24, -2.19, 0.39, 0.11, -0.57, -3.32, -1.68, -0.52, -2.19, -0.54, -1.0, 0.67, -0.97, -0.81, -0.62, -0.34, 0.58, -0.44, -0.11, 0.96, -1.02, -0.28, 0.17, -1.03, -0.61, -2.95, -0.08, -0.77, -0.78, -0.72, -1.4, -0.88, -0.96, 0.46, 0.13, -0.35, -0.13, -0.38, -0.62, -0.74, -0.94, -0.55, -2.16, 0.43, -0.96, -0.25, -1.27, -0.93, -1.2, -1.32, 1.11, -0.33, -0.16, -0.62, -1.49, -0.92, -1.45, -0.95, -0.71, -0.42, -0.76, -1.32, -0.43, 0.7, -0.3, -0.53, -0.09, -0.35, -0.82, -1.12, -0.58, -0.68, -0.45, -0.65, -1.65, -0.69, -1.54, -1.38, -0.96, 0.97, -0.07, -1.26, 0.26, 0.28, 0.64, -0.03, -0.26, 0.78, -2.64, -1.04, -0.98, -1.43, 0.6, -0.66, -0.01, -0.53, 0.63, -0.11, 0.22, -0.34, -1.26, -0.56, 0.04, -0.8, 0.07, -2.18, 0.21, -0.1, -1.08, 0.12, -0.09, -0.74, 0.26, -0.57, -0.91, -1.34, -0.09, 0.18, -0.95, -0.38], "report": "Means over 128 cells, each ± its standard error. Learned potentials melted, quenched and relaxed them, and r²SCAN relaxed their middles further.\nThreshold shift from the blank: −0.56 ± 0.07 V. Single cells scatter by 0.79 V, with quartiles of −0.96, −0.56 and −0.09 V.\nThat is a dipole of −0.20 ± 0.03 D for each added cation, counted positive where the hafnia's side is positive.\nFrom the stack with no layer, the shift would be −0.29 ± 0.08 V. The check against measurements didn't settle which zero is better.\nFormal ionic charges on the same atoms, with no electronic screening, would give +0.34 ± 0.32 V from the blank.\nIn 4 of the cells, HSE06 at fixed atoms moves the shift by +0.05 ± 0.01 V. That isn't included.\nNo measured shift was compared for Ac.\nMeasured with Y alone, in other stacks: −0.14 V for 0.1 nm of its oxide, and −0.22 V for 0.7 nm (Zheng et al., IEEE Transactions on Electron Devices, 2022).\nAc: effective coordination number 5.7, with Ac–O bonds of 2.54 Å. Of its oxygens, 46% also bind Si and 57% Hf. Its depths have a standard deviation of 2.2 Å.\nY: effective coordination number 5.2, with Y–O bonds of 2.25 Å. Of its oxygens, 48% also bind Si and 50% Hf. Its depths have a standard deviation of 2.1 Å.\nAgainst the stack with no layer, Si–O–Si bridges change by −2.7 ± 0.2 a cell, and oxygens on just one Si by +5.5 ± 0.3. Against the blank, whose HfO₂ itself opens about two bridges, they change by −0.7 ± 0.2 and +1.4 ± 0.4.\nThickness added to the stack with no layer: +3.17 ± 0.02 Å. The melt was held 3.23 Å taller, by an assumed 44.5 Å³ for each added cation with its oxygen, so this thickness mostly repeats an input.\nGap of the whole slab: 4.75 ± 0.05 eV, against 5.09 in the blank. It is r²SCAN's mean of 3.78 eV, plus the 0.97 eV that HSE06 adds in 4 of the cells.\nIn r²SCAN the highest filled state lies 94% on O, with 15% in the two unmelted outer layers. In r²SCAN the lowest empty state lies 49% on O, 39% on Hf, 6% on Si, with 60% in the two unmelted outer layers. A state's shares are as our DFT code divides it among the atoms, and another division would give other shares.\nEnergy to take in a cation from Ac₂O₃ (space group 164, relaxed in r²SCAN in VASP) and Y₂O₃ (space group 206, relaxed in r²SCAN in VASP): −0.50 ± 0.03 eV. It includes what the fast quench leaves in the glass.\nr²SCAN's root mean square force on the melted atoms was 0.40 eV/Å before it relaxed them. The largest force left in a cell has a median of 0.10 eV/Å, and is at most 1.35.", "run_times": ["melt and quench of 2 cells with the learned potential PET-MAD, 64 runs (164 atoms): 2,298 to 8,428 s each on 4 vCPUs (AMD EPYC, Intel Xeon).", "r²SCAN relaxation in our DFT code, 128 runs (164 atoms): 363 to 3,059 s each on 16 vCPUs (AMD EPYC, Intel Xeon).", "HSE06 single point in our DFT code, 4 runs (164 atoms): 1,008 to 1,417 s each on 16 vCPUs (AMD EPYC, Intel Xeon)."]}